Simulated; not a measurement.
{"formula": "Dy2CuGe4O12", "space_group": "P-1", "property": "barrier to an ion's migration", "of": {"ion": "Cu", "charge": 2, "mechanism": "vacancy", "path": "the easiest"}, "method": {"name": "HSE06 in a supercell, on paths from nudged elastic bands in the learned potential PET-OMat", "program": "Our DFT code, with UPET 0.3.1 and ASE 3.30 for the paths", "known_error": "In our tests on 21 barriers of charged defects in insulators, nearly all of them vacancies, HSE06 missed the measured one by 0.16 eV on average and was too low in 17, where r²SCAN missed by 0.13 eV; none of those tests was on a magnet."}, "notes": ["The barrier is the least energy, above the lowest form of one isolated vacancy, at which the hops that were found join into an endless path. The energy to make the vacancy, its binding to other defects, and zero-point motion are left out.", "The potential's own figures and the size corrections come from structures that the learned potential PET-OMat relaxed and DFT didn't. The potential was trained on PBE, and has no notion of charge.", "Each energy has its own size correction, for the strain between the defect and its periodic copies, which the potential finds in a cell of 304 atoms. By a sum over point charges, the charge's interaction with its copies makes the barrier too high by about 0.9 eV divided by the static permittivity, which wasn't calculated.", "HSE06 samples the supercell's whole zone with one special k-point.", "The search follows a limited number of forms and hops, and can miss a lower path.", "Fixed settings of the search for hops, unless a run says otherwise: BFGS relaxes the defect's forms to 0.015 eV/Å or for 150 steps, whichever comes first. Each hop is first relaxed halfway along, in up to 5 of the roomiest ways past the atoms in between. Only hops that may bear on a barrier, and a few more, get a band, by one of those ways. Another way gets one only if its middle lies below that band's top, so a lower way can be missed. A band starts with 5 to 9 images between its ends, and has springs of 1 eV/Å² and the improved tangent. FIRE moves it to 0.3 eV/Å or for 25 steps, and then, with its top image climbing and looser limits for the others, to 0.04 eV/Å or for 80 steps. A band that passes a resting place is split there. A top image that hasn't settled is then moved on its own, by BFGS. A hop is given up if its ends relax to other places, if over 0.12 eV/Å is left on its top image, or if an atom jumps over 2.2 Å between images. In a larger cell BFGS relaxes each form and saddle to 0.01 eV/Å or for 110 steps, with a saddle kept from moving along its unstable mode, or along its band if none is found. It counts as lost there if its fastest atom's distance to one of its 4 nearest neighbours changes by over 0.3 Å. Any band still running 120 minutes into the search is stopped, and so is any relaxation at 180 minutes.", "Fixed settings of the denser bands in PET-OMat: up to 12 hops that still have no saddle, and may decide the easiest path or the barrier that was asked for, get such bands from two starts, and keep the lower. Those have 7 to 35 images between their ends, whatever number the run has set, and springs of 5 eV/Å². FIRE moves them whole for up to 250 steps, and only then do their top images climb, by BFGS. They are given up 220 minutes into the search, and in this potential the search's other two limits on time are 180 minutes longer than usual.", "Fixed settings of DFT's correction of a hop: it takes up to 10 quasi-Newton steps, which start from the potential's force constants and move no atom over 0.2 Å. They end once the next is predicted to change the energy by under 0.02 eV, or 0.06 after the last that is allowed, and that change is added. A saddle whose first forces reach 0.15 eV/Å (rms) is also tested by a step off it, if any step is left. HSE06 takes its own such steps after the semilocal functional's, from that one's geometry and force constants wherever it has settled the cell.", "The remaining notes are on the crystal's structure and ground state.", "Dy is calculated as trivalent, with its 4f electrons held in the core, so their moment and levels are left out. Its PAW file is pslibrary's, regenerated with an added f projector that was set by agreement with VASP.", "r²SCAN can choose the wrong magnetic order, or give one to a crystal that really has none."], "caution": "Some of these results are doubtful; see the notes after them.", "values": {"barrier_eV": 1.87, "path_crosses_the_crystal": "along a", "hops_calculated_in_DFT": [{"between": "two Cu sites", "length_Å": 4.92, "direction": "along a", "saddle_above_the_lowest_form_eV": 1.87}], "neighbours_of_the_moving_ion": {"at_the_limiting_saddle": "4 O at 1.87 to 2.08 Å and 4 Ge at 2.57 to 2.95 Å", "nearest_other_atom_there": "O at 2.99 Å", "nearest_O_there_had_they_not_moved": "1.70 to 2.49 Å", "nearest_O_when_it_is_on_its_lattice_site": "4 at 1.95 Å"}, "size_correction_in_the_barrier_eV": -0.18, "by_the_learned_potential_alone": {"barrier_eV": 1.85, "energies_along_the_limiting_hop_without_size_correction_eV": [0.0, 0.24, 1.69, 2.03, 1.61, 1.46, 1.62, 2.03, 1.63, 0.22, 0.0], "limiting_hop_bows_by_Å": 0.3}}, "structure": {"cell": {"a": 4.921, "b": 7.199, "c": 7.908, "alpha": 66.46, "beta": 87.18, "gamma": 77.35}, "sites": [["Dy", "2i", 0.0476, 0.7686, 0.4532], ["Cu", "1a", 0, 0, 0], ["Ge", "2i", 0.4203, 0.3826, 0.7951], ["Ge", "2i", 0.461, 0.1665, 0.2229], ["O", "2i", 0.218, 0.4222, 0.6062], ["O", "2i", 0.228, 0.0651, 0.3885], ["O", "2i", 0.2476, 0.0076, 0.7977], ["O", "2i", 0.2525, 0.7736, 0.1918], ["O", "2i", 0.2664, 0.3046, 0.0103], ["O", "2i", 0.4134, 0.6556, 0.7137]], "relaxed_in": "r²SCAN", "starting_structure": "a measured one from the Crystallography Open Database"}, "ground_state": {"method": "r²SCAN", "program": "our DFT code", "energy_above_hull_meV_per_atom": 24, "magnetic_order_without_4f_moments": "ferromagnetic", "kind_of_order_is_decided_in_this_method": false}, "notes_on_the_results": {"notes": ["The supercell has 76 atoms and repeats every 9.5 Å, with the crystal's lattice held. The vacancy is made by removing Cu²⁺, against a uniform background charge, so no polaron goes with it. The lattice is r²SCAN's, and HSE06's own could give another barrier. The potential has no notion of charge, so its own energies may be those of another charge.", "In the potential, and before any correction for the cell's size, the limiting hop has a resting place on the way, 0.57 eV below the saddle.", "For comparison, r²SCAN by our DFT code puts the limiting saddle 1.82 eV above the same form of the vacancy, with the same correction for the cell's size, where HSE06 has 1.87.", "The supercell's net moment is 3.0 μB with the vacancy at rest, and 3.0 at the saddle, where the moving Cu has 0.7. Each was started from one pattern of spins, and other states of the spins or orbitals, which weren't searched, could shift the barrier.", "On the vacancy as r²SCAN had relaxed it, HSE06 found forces of 0.13 eV/Å (rms), and took 1 step, which moved atoms by up to 0.04 Å. On the saddle as r²SCAN had relaxed it, HSE06 found forces of 0.14 eV/Å (rms), and took 2 steps, which moved atoms by up to 0.10 Å.", "For such a defect a potential can be much farther from DFT than for a simple ion in a salt. To the potential this lattice is squeezed, with a mean pressure of 3.5 GPa, which can shift its own values. PET-OMat takes no spins as input, and learned mostly from parallel ones.", "In the supercell the potential has 2.03 eV for the saddle that limits its own easiest path, and on the same structures, with no atom moved, a second potential, MACE-MPA-0, has 1.91 eV.", "The remaining notes are on the crystal's structure and ground state.", "The magnetic order is undecided, since the lowest states are too close to rank with confidence.", "The gap depends on the order: in r²SCAN and on the same k-points, another state, with opposed spins and no net moment, has a gap that is 0.08 eV wider.", "Without a U, the gap in r²SCAN of a compound with moments on an open d shell can be several times too narrow."]}, "run_times": {"this_property": ["Our DFT code, PBEsol+U single point, 2 runs (19 atoms, 12 k-points, spin-polarised): 13 to 16 s each on 4 vCPUs (Intel Xeon).", "Our DFT code, PBEsol+U search for the lowest filling of the orbitals (19 atoms, 12 k-points, spin-polarised, light settings): 10 s on 4 vCPUs (Intel Xeon).", "Our DFT code, HSE06 single point, 7 runs (spin-polarised): from 1.8 min (19 atoms, 24 k-points) to 14 min (75 atoms, 1 k-point, charged cell) on 16 vCPUs, summing to 52 min.", "Our DFT code, r²SCAN single point, 9 runs (spin-polarised): from 17 s (19 atoms, 24 k-points) to 75 s (75 atoms, 1 k-point, charged cell) on 4 vCPUs (Intel Xeon), summing to 9.7 min.", "The learned potential PET-OMat, relaxations and nudged elastic bands for a vacancy's hops, then single points of the smaller cell in MACE-MPA-0 (75 atoms, at least 1 path, minima and saddles relaxed again with 303 atoms): 4.3 min on 16 vCPUs (Intel Xeon).", "The learned potential PET-OMat, finite-difference Hessian to precondition DFT's steps, 2 runs (75 atoms): 74 to 75 s each on 4 vCPUs (AMD EPYC).", "Together these used 16 vCPU-hours."]}}